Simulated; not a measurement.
{"formula": "SiS2", "space_group": "I-42d", "property": "point defect", "of": {"defect": "B on Si's site"}, "method": {"name": "DD-RSH-CAM supercell at one k-point, with the atoms held where r²SCAN left them after a search in PBEsol, and corrected for its size", "program": "VASP 6.6.1, with our DFT code for the band gap and the permittivities, and pydefect 0.10.1 for the correction", "known_error": "Four deep acceptors' levels were 0.4 to 1.2 eV deeper than measured."}, "notes": ["Charges from +3 to −1 were calculated, in a supercell of 48 atoms whose images lie 11.1 Å apart. There, at one mean-value k-point, away from Γ, VASP relaxed 16 defect structures with PBEsol, and then, with r²SCAN, the best at each charge that the defect held. A relaxation stops, often at its first step in the second functional, once it is predicted to gain under 4 meV more in the first or 8 meV in the second, and that gain is counted. One that runs out of steps may have up to 50 meV left. The size correction (after Kumagai and Oba) uses a static permittivity of 6.7 to 7.7 by axis.", "This B has no valence electron left to give once the defect's charge is −1, so at +1 the further holes are on the host's atoms, some of which may have formed a new bond. Only the nearest neighbours are listed, so longer bonds may be left out.", "The remaining notes are on the crystal's structure and ground state.", "The measured crystal that matches it was made under high pressure, and may be only metastable at normal pressure.", "A real form can lie above another if it is made at high pressure or temperature. DFT can also misrank two forms, as r²SCAN puts rutile above anatase, and hcp Co above bcc.", "The gap in r²SCAN is typically 20 to 30% too narrow, by our tests."], "caution": "Some of these results are doubtful; see the notes after them.", "structure": {"cell": {"a": 5.553, "c": 8.7}, "sites": [["Si", "4a", 0, 0, 0], ["S", "8d", 0.2177, 0.25, 0.125]], "relaxed_in": "r²SCAN", "starting_structure": "a measured one from the Crystallography Open Database"}, "values": {"host_band_gap_eV": 4.9, "stable_charges": [1, -1], "further_charges_may_be_stable": true, "transition_levels": [{"charges": "+1/-1", "above_valence_band_eV": 1.4, "below_conduction_band_eV": 3.5}]}, "ground_state": {"method": "r²SCAN", "program": "our DFT code", "energy_above_hull_meV_per_atom": 22, "magnetic_order": "none"}, "notes_on_the_results": {"notes": ["VASP then ran DD-RSH-CAM on five of the defect's structures and on the perfect cell, with the atoms held. Those are the states that were stable in r²SCAN or might become so, and the hybrid hasn't tested any other charge. The valence-band top is the perfect cell's highest level, moved by r²SCAN's step from its k-point to the true top, and the gap of 4.9 eV is DD-RSH-CAM's by our DFT code. DD-RSH-CAM's share of exact exchange falls from 100% at short range to 21% at long range, which is the inverse of the crystal's electronic permittivity, and is half way between at 0.4 Å.", "A charge of +2 isn't counted, since in r²SCAN the last carrier at +2 lies on the host, and is repelled by the defect.", "As the Fermi level rises through the gap, the defect's charge seems to go from +2 to +1, then −1. (+2/+1) isn't settled, and came out 0.41 eV above the valence-band top and 4.50 eV below the conduction-band bottom. (+1/−1) lies 1.40 eV above the valence-band top and 3.50 eV below the conduction-band bottom. It takes more than one electron at once, but there the charge 0 lies 0.08 eV higher, so near that a negative U isn't shown.", "Counting from the valence-band top, the study from r²SCAN's energies, in HSE06's gap of 4.2 eV, has (+2/+1) at 0.12 eV; (+1/0) at 0.94 eV; (0/−1) at 1.02 eV. That puts (+2/+1) 4.09 eV, (+1/0) 3.26 eV and (0/−1) 3.18 eV below HSE06's conduction-band bottom. Not all of that study's levels are settled.", "At a charge of −1, it has 4 S at 1.93 Å, where Si had 4 S at 2.14 Å. At a charge of +1, it has 3 S at 1.80 to 1.85 Å, where Si had 4 S at 2.14 Å (of which 1 S is now 3.45 Å away), and lies 0.6 Å off the site, and 2 S atoms have moved 0.7 Å off their sites. At a charge of +2, with one unpaired electron and 80% of the atoms' spin on two S, it has 3 S at 1.77 to 1.88 Å, where Si had 4 S at 2.14 Å (of which 1 S is now 2.87 Å away), and lies 0.6 Å off the site, and one S atom has moved 1.6 Å off its site.", "At a charge of +2, DD-RSH-CAM leaves a force of 0.9 eV/Å, net of any in the perfect cell, on an atom, so that state might gain up to some tenths of an eV by relaxing.", "The remaining notes are on the crystal's structure and ground state.", "The crystal lies 22 meV per atom above another structure of this formula, one built by analogy with a form of GeS₂, in space group P2_1/c, whose strongest bonds, judged by their lengths, form layers."]}, "run_times": {"this_property": ["Our DFT code, r²SCAN DFPT permittivity and Born charges with their ground state (6 atoms, 75 k-points, further k-points of its own for the field's response): 9 s on 4 vCPUs (AMD EPYC).", "Our DFT code, RPA@r²SCAN dielectric matrix at one q-point with its ground state (6 atoms, 4 k-points, 1,204 empty bands, 150 eV screening cutoff): 11 s on 16 vCPUs (AMD EPYC).", "Our DFT code, DD-RSH-CAM single point (6 atoms, 75 k-points): 11 s on 16 vCPUs (AMD EPYC).", "Our DFT code, DD-RSH-CAM's screened stand-in single point with band energies (6 atoms, 75 k-points, bands at 2 k-points): 20 s on 16 vCPUs (AMD EPYC).", "Our DFT code, r²SCAN single point (6 atoms, 75 k-points): 5 s on 4 vCPUs (AMD EPYC).", "Our DFT code, HSE06 single point with band energies (6 atoms, 75 k-points, bands at 2 k-points): 17 s on 16 vCPUs (AMD EPYC).", "Our DFT code, r²SCAN single point with band energies (6 atoms, 128 k-points, bands at 4 k-points): 5 s on 4 vCPUs (AMD EPYC).", "Our DFT code, r²SCAN DFPT Γ-point phonons, permittivity and Born charges with their ground state (6 atoms, 75 k-points, further k-points of its own for the field's response): 19 s on 4 vCPUs (AMD EPYC).", "pydefect, finite-size charge corrections, 21 runs: 2 to 3 s each on 4 vCPUs (Intel Xeon), summing to 46 s.", "Its runs, timed or not, include those on the perfect crystal, and the semilocal search for the defect's structures."]}}